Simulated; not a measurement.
{"formula": "Rb2PtCl6", "space_group": "Fm-3m", "property": "point defect", "of": {"defect": "S on Cl's site"}, "method": {"name": "r²SCAN+rVV10 supercell at one k-point, searched from several starting structures in PBEsol, corrected for its size, and set against HSE06's band edges", "program": "VASP 6.6.1, with our DFT code for the band edges and the permittivity, our DFT code for the search for higher spins, and pydefect 0.10.1 for the correction", "known_error": "Twenty-four acceptors' levels were 0.26 eV from measured ones on average, and mostly too deep; formation energies were 0.5 eV off for Schottky and Frenkel pairs, nearly all in halides, and a like calculation of neutral oxygen vacancies was 0.8 eV off."}, "notes": ["Charges from +1 to −1 were calculated, in a supercell of 54 atoms whose images lie 12.0 Å apart. There, at one mean-value k-point, away from Γ, VASP relaxed eleven defect structures with PBEsol, and then, with r²SCAN+rVV10, the best at each charge that the defect held. A relaxation stops, often at its first step in the second functional, once it is predicted to gain under 4 meV more in the first or 8 meV in the second, and that gain is counted. One that runs out of steps may have up to 50 meV left. The size correction (after Kumagai and Oba) uses a static permittivity of 5.4.", "Cl₂ is taken as no richer than at 1000 K and 1 bar, and all else is at 0 K.", "The remaining notes are on the crystal's structure and ground state.", "In our tests on compounds of Rh, Ir, Pd, Pt or Au with oxygen or a halogen, the gap in r²SCAN+rVV10 was typically 30 to 50% narrower than HSE06's, which may itself be too wide.", "With spin–orbit coupling a gap in r²SCAN+rVV10 is usually too narrow, so it needn't be nearer the real one than the gap without."], "values": {"host_band_gap_eV": 3.15, "stable_charges": [1, 0, -1], "transition_levels": [{"charges": "+1/0", "above_valence_band_eV": 1.03, "below_conduction_band_eV": 2.12}, {"charges": "0/-1", "above_valence_band_eV": 2.89, "below_conduction_band_eV": 0.27}], "formation_energy_with_fermi_level_at_valence_band_top_eV": {"+1": 1.08, "0": 2.11, "-1": 5.0}, "formation_energy_with_fermi_level_in_mid_gap_eV": 2.11, "growth_for_these_energies": {"favours_the_defect": "most", "chemical_potentials_from_elements_at_0_K_eV": {"S": -0.96, "Cl": -1.2}, "in_equilibrium_with": ["Cl₂ gas at 1000 K and 1 bar", "solid RbCl from the Materials Project", "solid PtS from the Materials Project"]}, "unpaired_electrons": {"+1": 2, "0": 1, "-1": 0}, "capture_of_a_carrier": {"charge_before": -1, "captures": "hole", "zero_phonon_line_eV": 2.89, "relaxation_energy_eV": 0.42, "mean_phonon_energy_meV": 20, "huang_rhys_factor": null, "classical_barrier_to_nonradiative_capture_eV": null, "emission_peak_if_radiative_eV": 2.47, "emission_width_at_300_K_eV": 0.36}}, "structure": {"cell": {"a": 9.824}, "sites": [["Rb", "8c", 0.25, 0.25, 0.25], ["Pt", "4a", 0, 0, 0], ["Cl", "24e", 0.2374, 0, 0]], "relaxed_in": "r²SCAN+rVV10", "starting_structure": "a measured one from the Crystallography Open Database"}, "ground_state": {"method": "r²SCAN+rVV10", "program": "our DFT code", "energy_above_hull_meV_per_atom": 0, "magnetic_order": "none"}, "notes_on_the_results": {"notes": ["Aligned by the mean electrostatic potential, HSE06's valence-band top lies 0.74 eV below r²SCAN+rVV10's, and its conduction-band bottom 0.41 eV above r²SCAN+rVV10's, whose gap is 2.01 eV with the supercell's settings. These values leave out spin–orbit coupling, which narrows the ground state's gap by 0.14 eV. Unless it is said below, a deep level stays put while those edges move, so its depth changes by that edge's shift.", "At a charge of −1, it has 1 Pt at 2.34 Å, where Cl had 1 Pt at 2.33 Å. At a charge of 0, with one unpaired electron and 80% of the atoms' spin on one S, it has 1 Pt at 2.28 Å, where Cl had 1 Pt at 2.33 Å. At a charge of +1, with two unpaired electrons and 63% of the atoms' spin on one S, it has 1 Pt at 2.23 Å, where Cl had 1 Pt at 2.33 Å.", "Where a closed shell's last filled and first empty orbitals lay close in energy and were at least partly localised, our DFT code relaxed it in r²SCAN+rVV10 both without spin and as a triplet. For the charge of −1, where they lay 0.33 eV apart, the triplet puts an electron into the conduction band, and so isn't counted as a state of the defect; its total energy is 0.44 eV higher than the closed shell's. No state with opposed spins and no net moment was sought.", "At a charge of −1 the defect can capture a hole from the valence-band top, which frees 2.89 eV. The atoms then move, by 3.8 amu^½ Å in mass-weighted distance, and give 0.42 eV to phonons, so the emission peaks at 2.47 eV. Of that relaxation, 0.20 eV is the correction for the cell's size, mostly for the ions' polarisation beyond it. The motion and its forces are only those within the cell. By the forces that set off that motion, the phonons' mean energy is 20 meV. That makes the band 0.22 eV wide at half its height in the cold, and 0.36 eV at 300 K. The classical barrier to capture and the Huang–Rhys factor are too sensitive to the small forces that were left on the initial structure to be given. Any error in HSE06's gap passes into these energies. Stiff modes rule the phonons' mean energy, so a Huang–Rhys factor made from it would be a lower bound. The hole is taken from its band's edge, though by this method it first traps itself in this crystal, by perhaps 0.18 eV, which would lower the zero-phonon line by as much. In our tests in GaN, this method's emission peaks were 0.15 to 0.9 eV too low.", "The level (0/−1) lies inside r²SCAN's own conduction band, and would leave the gap if it moved with that edge to HSE06's. By this method, the last electron at a charge of −1 is bound hardly more deeply, if at all, than one that traps itself in the perfect crystal, which gains 0.26 eV with its self-interaction avoided. So it may belong or pass to the host, and that charge may not be stable. Each charge's spin was chosen at a k-point that splits degenerate levels, and in PBEsol unless another came close there or a triplet was run as above, so a higher one may be the true one. Only the nearest neighbours are listed, so longer bonds may be left out. In such a compound of Pt, HSE06's gap may be too wide as well as too narrow, and the levels' depths err with it. The edges' error also passes into the formation energies of charged states, and of those with a shallow or localised carrier."]}, "run_times": {"this_property": ["Our DFT code, r²SCAN single point, 2 runs (9 atoms): 5 s (4×4×4 k-mesh) and 9 s (6×6×6 k-mesh) on 4 vCPUs (AMD EPYC).", "Our DFT code, r²SCAN single point with band energies, 2 runs (9 atoms, 4×4×4 k-mesh): 6 s (bands at 3 k-points) and 9 s (bands at 20 k-points) on 4 vCPUs (AMD EPYC).", "Our DFT code, HSE06 single point (9 atoms, 4×4×4 k-mesh): 18 s on 16 vCPUs (AMD EPYC).", "Our DFT code, r²SCAN single point with band energies (9 atoms, 5×5×5 k-mesh, bands at 4 k-points): 9 s on 4 vCPUs (AMD EPYC).", "Our DFT code, r²SCAN DFPT Γ-point phonons, permittivity and Born charges with their ground state (9 atoms, 4×4×4 k-mesh, further k-points of its own for the field's response): 18 s on 16 vCPUs (AMD EPYC).", "pydefect, finite-size charge corrections, 13 runs: 2 to 3 s each on 4 vCPUs, summing to 30 s.", "Our DFT code, r²SCAN+rVV10 relaxation of a supercell's atoms, to compare its spins, 2 runs (54 atoms, 1 k-point): 39 s (1 step) and 10 min (spin-polarised, 5 steps) on 4 vCPUs (Intel Xeon).", "Its runs, timed or not, include those on the perfect crystal, and any on an element, but not those behind its hull of competing phases."]}}